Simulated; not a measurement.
{"formula": "Al2C", "space_group": "P-3m1", "property": "plasma frequency and Fermi velocity", "method": {"name": "r²SCAN", "program": "The DFT code and BoltzTraP2 26.3.1", "known_error": "In our tests on 28 metals, its plasma frequencies missed the measured ones by 13% in the median and were mostly too high, most of all in the magnets Fe and FeSn, at 1.7 and 2.6 times the measured."}, "notes": ["BoltzTraP2 interpolated the bands from 643 irreducible k-points. The sums over the Fermi surface are at 300 K, without spin–orbit coupling. The plasma frequency is Drude's, unscreened. All electrons are taken to have one mean free path λ, which isn't calculated. Correlations that make electrons heavier are left out."], "structure": {"cell": {"a": 3.076, "c": 4.482}, "sites": [["Al", "2d", "1/3", "2/3", 0.2312], ["C", "1a", 0, 0, 0]], "relaxed_in": "r²SCAN", "starting_structure": "a calculated one from the Open Quantum Materials Database"}, "values": {"plasma_frequency_eV": 4.41, "rms_fermi_velocity_1e5_m_per_s": 8.24, "resistivity_times_mean_free_path_1e-16_ohm_m2": 22.3, "lowest_plasma_frequency_eV": 4.27, "highest_plasma_frequency_eV": 4.66, "resistivity_times_mean_free_path_along_best_axis_1e-16_ohm_m2": 17.0, "resistivity_times_mean_free_path_along_worst_axis_1e-16_ohm_m2": 26.5}, "ground_state": {"method": "r²SCAN", "program": "dft", "energy_above_hull_meV_per_atom": 118, "magnetic_order": "none"}, "notes_on_the_results": {"notes": ["The plasma frequency is 4.27 eV in the ab plane and 4.66 along c, with a root mean square of 4.41. On their own k-mesh, these sums have 0.13 states per eV and atom at the Fermi level.", "The resistivity times λ is 26.5 × 10⁻¹⁶ Ω m² in the ab plane and 17.0 along c, with a harmonic mean of 22.3."]}, "run_times": {"this_property": ["r²SCAN single point with band energies, 3 runs (3 atoms, 1,521 k-points): from 6 s (bands at 231 k-points) to 7 s (bands at 643 k-points) on 4 vCPUs (AMD EPYC), summing to 19 s.", "BoltzTraP2, band interpolation and Boltzmann transport, 2 runs (3 atoms, 2 bands): 6 s (231 irreducible k-points) and 6 s (643 irreducible k-points) on 4 vCPUs (Intel Xeon).", "Together these used 2.1 vCPU-minutes."]}}